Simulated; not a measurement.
{"formula": "Er2Mn3Si5", "space_group": "P4/mnc", "property": "magnetic ground state among collinear orders", "method": {"name": "r²SCAN", "program": "our DFT code", "known_error": "On metals of V to Ni other than oxides and halides in our tests, it told rightly whether a magnet has a net moment or is an antiferromagnet in 82 of 96, made strong magnets' net moments 14% too large on average, and gave moments to 13 of 22 that have no magnetic order. Its competing phases and elements may have used any of our builds. Put on one zero, their energies agreed within 0.13 meV per atom in nine of ten, but about one magnetic run in fifty ended in another state."}, "notes": ["The moments are spins alone, and a site's is that within a sphere whose radius is about 0.4 of its atom's shortest bond.", "A label such as Mn1 counts that element's sites, in the structure's order.", "The polarisation is averaged over about 0.1 eV.", "Moments that are too large can reverse the polarisation's sign, as they do in iron.", "Er is calculated as trivalent, with its 4f electrons held in the core, so their moment and levels are left out. Its PAW file is pslibrary's, regenerated with an added f projector that was set by agreement with VASP.", "In our tests r²SCAN made most magnetic metals' net moments too large, a few by over half. A weak moment can be several times too large, and even a large one may not be real."], "caution": "Some of these results are doubtful; see the notes after them.", "structure": {"cell": {"a": 10.553, "c": 5.455}, "sites": [["Er", "8h", 0.0742, 0.24, 0], ["Mn", "4d", 0, 0.5, 0.25], ["Mn", "8h", 0.3612, 0.618, 0], ["Si", "4e", 0, 0, 0.2258], ["Si", "8g", 0.1755, 0.6755, 0.25], ["Si", "8h", 0.1827, 0.4785, 0]], "relaxed_in": "r²SCAN", "starting_structure": "a measured one from the Crystallography Open Database"}, "values": {"magnetic_order_without_4f_moments": "ferrimagnetic", "kind_of_order_is_decided_in_this_method": false, "net_moment_without_4f_moments_μB_per_formula_unit": 1.7, "magnetisation_without_4f_moments_T": 0.13, "site_moments_without_4f_moments_μB": {"Er": [0.01, -0.01], "Mn1": 1.88, "Mn2": [2.33, -2.37], "Si1": [0.08, -0.08], "Si3": [0.02, -0.1]}, "spin_polarisation_at_fermi_level_percent_without_4f_moments": 12, "list_of_orders": [{"order": "spins opposed in none of the Mn2–Mn2 pairs at 2.67 Å, none of the Mn1–Mn1 pairs at 2.71 Å, half of the Mn1–Mn2 pairs at 4.24 Å and all of the Mn1–Mn1 pairs at 7.44 Å", "energy_meV_per_magnetic_atom": -41}, {"order": "the ground state's order (spins opposed in none of the Mn2–Mn2 pairs at 2.67 Å, none of the Mn1–Mn1 pairs at 2.71 Å, half of the Mn1–Mn2 pairs at 4.24 Å and none of the Mn1–Mn1 pairs at 7.44 Å)", "energy_meV_per_magnetic_atom": -41}, {"order": "spins opposed in none of the Mn2–Mn2 pairs at 2.67 Å, none of the Mn1–Mn1 pairs at 2.71 Å, all of the Mn1–Mn2 pairs at 4.24 Å and none of the Mn1–Mn1 pairs at 7.44 Å", "energy_meV_per_magnetic_atom": -35}, {"order": "parallel spins", "energy_meV_per_magnetic_atom": 0}, {"order": "spins opposed in all of the Mn2–Mn2 pairs at 2.67 Å, none of the Mn1–Mn1 pairs at 2.71 Å, half of the Mn1–Mn2 pairs at 4.24 Å and none of the Mn1–Mn1 pairs at 7.44 Å", "energy_meV_per_magnetic_atom": 56}]}, "ground_state": {"method": "r²SCAN", "program": "our DFT code", "energy_above_hull_meV_per_atom": 0}, "notes_on_the_results": {"notes": ["By their coarse meshes of k-points, the list's energies can be several meV off.", "Learned potentials relaxed some other structures of this formula and put them higher, and DFT didn't calculate them, so one may still be lower.", "The magnetic order is undecided, since the lowest states are too close to rank with confidence. One of them has opposed spins and no net moment, and the values are for another. Spins are parallel out to 3.84 Å, and opposed in half of the Mn1–Mn2 pairs at 4.24 Å and in half at 4.50 Å.", "This is the lowest state found from 54 collinear starts. The list's distances and energies, per Mn, are from rougher runs with fewer k-points, on the structure relaxed from parallel spins. With the two compared states relaxed and with the full k-points, this state lies 53 meV per Mn below parallel spins. The order that is lowest in the list ends 2.9 meV per Mn above this one. The list leaves out further states, from −33 up.", "In its magnetic order, a distortion shifts atoms by up to 0.06 Å, which is averaged out in the structure that is given."]}}